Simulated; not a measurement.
{"formula": "BaYAgTe2Se", "space_group": "Cmcm", "property": "refractive index and optical absorption", "method": {"name": "r²SCAN+rVV10 by independent particles, moved to HSE06's gap, without excitons, local fields, phonons or spin–orbit coupling", "program": "dft", "known_error": "In our tests on 54 crystals with direct gaps over 1.2 eV, it missed the refractive index measured below the gap by 3% on average, while Abbe numbers were about a quarter too high, and absorption near the edge was often only half the measured."}, "notes": ["If p, d or f levels of Te form a band edge, spin–orbit coupling mixes them, which can brighten a weak or forbidden transition, though not one that parity forbids, and can shrink the spread between polarisations.", "The onsets share the error of HSE06's gap. In our tests on 80 compounds of Cu or Ag, HSE06 missed the measured gap by 0.35 eV on average, and was usually too narrow.", "Coordinates of k are in the reciprocal axes of the conventional cell.", "The remaining notes are on the crystal's structure and ground state.", "r²SCAN+rVV10 puts Cu's and Ag's filled d levels too high, so such a compound's gap is typically 0.6 to 1.1 eV too narrow, and can close.", "With spin–orbit coupling a gap in r²SCAN+rVV10 is usually too narrow, so it needn't be nearer the real one than the gap without."], "caution": "Some of these results are doubtful; see the notes after them.", "values": {"refractive_index_at_long_wavelengths": 2.74, "electronic_permittivity": 7.52, "refractive_index_at_589_nm": 3.1, "refractive_index_at_589_nm_by_polarisation": {"along a": 3.18, "along b": 3.11, "along c": 3.01}, "birefringence_at_long_wavelengths": 0.055, "birefringence_at_589_nm": 0.176, "abbe_number": null, "onset_of_direct_absorption_at_1_per_μm_eV": 2.02, "onset_above_band_gap_eV": 0.5, "onset_of_direct_absorption_at_10_per_μm_eV": 3.11, "direct_absorption_at_589_nm_per_μm": 1.8, "efficiency_of_an_ideal_solar_cell_0.5_μm_thick_by_direct_absorption_percent": 14.9}, "structure": {"cell": {"a": 4.451, "b": 14.774, "c": 10.949}, "sites": [["Ag", "4c", 0, 0.4733, 0.25], ["Ba", "4c", 0, 0.7381, 0.25], ["Y", "4a", 0, 0, 0], ["Te", "8f", 0, 0.3583, 0.0508], ["Se", "4c", 0, 0.0732, 0.25]], "relaxed_in": "r²SCAN+rVV10", "starting_structure": "a calculated one from the Open Quantum Materials Database"}, "ground_state": {"method": "r²SCAN+rVV10", "program": "dft", "energy_above_hull_meV_per_atom": 8, "magnetic_order": "none"}, "notes_on_the_results": {"notes": ["Every transition is moved up by 0.39 eV, which makes the least direct gap 2.00 eV, as in HSE06. The band gap in HSE06 is 1.52 eV, and without phonons nothing is absorbed between the two.", "The transition across r²SCAN+rVV10's least direct gap, at the zone-boundary point k = (0, 1, 0), is weak: its Kane energy 2|p|²/m is 0.05 eV, as a mean over polarisations (0.00 along a, 0.00 along b and 0.14 along c). The first transition at that point whose mean Kane energy is 1 eV or more lies 1.28 eV higher.", "Some polarisation reaches 1 per μm at 2.00 eV, and at 2.51 eV all of them do, a spread of 0.52 eV. By axis, it is first reached at 2.00 eV along a, 2.16 eV along b and 2.51 eV along c.", "Up to 9 eV, the mean ε₂, smoothed, has peaks of 11 at 3.7 eV and 11 at 4.3 eV.", "Light of 589 nm lies above the direct gap, so the index there is the real part of a complex one, which we haven't tested and which can change fast with the wavelength. The mean index rises by 0.2625 from 656 to 486 nm, for an Abbe number of 8.0, which doesn't count, since the crystal absorbs at or near those wavelengths.", "Sunlight (AM1.5G) offers 28.4 mA/cm² above the band gap of 1.52 eV, of which a film 500 nm thick on a mirror, with no reflection at its front, absorbs 13.4 by direct transitions. With only the radiative loss of a perfect absorber with that gap, a film's efficiency would be 14.9%. With so indirect a gap a real film also absorbs with a phonon's help, as silicon does, and could be far more efficient.", "Spin–orbit coupling, which is left out, narrows the least direct gap by 0.16 eV, and may move the onsets by as much. The absorption at 589 nm could then be much stronger."]}, "run_times": {"this_property": ["HSE06 single point (12 atoms, 48 k-points): 35 s on 16 vCPUs (AMD EPYC).", "r²SCAN+rVV10 single point with independent-particle optics, 2 runs (12 atoms, 81 k-points): 39 s (1 k-point for the optics, 43 empty bands) and 13 min (84 empty bands) on 4 vCPUs (AMD EPYC).", "Together these used 64 vCPU-minutes."]}}